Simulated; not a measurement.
{"formula": "Ca4Ta6O19", "space_group": "I23", "property": "band gap under pressure", "method": {"name": "r²SCAN, from cells of slightly less and more volume with the shape and atoms relaxed, at 0 K", "program": "dft", "known_error": "In our tests of r²SCAN on nine mostly stiff crystals without moments, the gap's dE/d ln V was on average 1.0 eV from the measured one and its dE/dP 7 meV per GPa, though a soft crystal's error per GPa can be many times that."}, "notes": ["The slopes leave out spin–orbit coupling, which can change them.", "The remaining notes are on the crystal's structure and ground state.", "In a wide-gap oxide of Ti, V, Nb, Ta, Mo or W, the gap in r²SCAN is typically 0 to 15% below the measured edge of absorption, by our tests."], "caution": "Some of these results are doubtful; see the notes after them.", "structure": {"cell": {"a": 9.258}, "sites": [["Ca", "8c", 0.1408, 0.1408, 0.1408], ["Ta", "12e", 0.167, 0.5, 0], ["O", "2a", 0, 0, 0], ["O", "12d", 0.3621, 0, 0], ["O", "24f", 0.0239, 0.2866, 0.3278]], "relaxed_in": "r²SCAN", "starting_structure": "a calculated one from the Alexandria database"}, "values": {"gap_slope_with_pressure_meV_per_GPa": 7.3, "gap_slope_with_log_volume_eV": -0.75, "least_direct_gap_slope_with_log_volume_eV": -0.75, "hydrostatic_bulk_modulus_GPa": 103}, "ground_state": {"method": "r²SCAN", "program": "dft", "energy_above_hull_meV_per_atom": 117, "band_gap_eV": 3.3, "band_gap_with_spin_orbit_eV": 3.31, "magnetic_order": "none"}, "notes_on_the_results": {"notes": ["With 2% less and more volume (steps of 0.02 in ln V), and the shape and atoms relaxed, the pressure changes by +2.15 and −1.95 GPa, which is a bulk modulus of 103 GPa.", "The r²SCAN gap changes by +17 meV when squeezed and by −13 meV when stretched, so dE/d ln V is −0.75 eV and dE/dP is 7.3 meV per GPa.", "The gap stays direct, so the least direct gap has nearly the same slope.", "A slope of under 1 eV in the volume is within the method's error, so even its sign is unsure."]}, "run_times": {"this_property": ["r²SCAN relaxation in a fixed cell, 3 runs (29 atoms, 5×5×5 k-mesh): from 19 s (2 steps) to 34 s (6 steps) on 16 vCPUs (AMD EPYC), summing to 83 s.", "r²SCAN single point with band energies, 3 runs (29 atoms, 3×3×3 k-mesh, bands at 8 k-points): 25 to 33 s each on 4 vCPUs (AMD EPYC), summing to 87 s.", "Together these used 28 vCPU-minutes."]}}